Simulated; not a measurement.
{"formula": "BiGaV2S6", "space_group": "P2_1/m", "property": "magnetic ground state among collinear orders", "method": {"name": "r²SCAN+rVV10", "program": "dft", "known_error": "On insulators without a U in our tests, it told rightly whether a magnet has a net moment or is an antiferromagnet in 124 of 135, missed measured ordered moments by 0.4 μB on average, and gave an order to 9 of 22 that really have none. Its competing phases and elements may have used any of our builds. Put on one zero, their energies agreed within 0.13 meV per atom in nine of ten, but about one magnetic run in fifty ended in another state."}, "notes": ["The moments are spins alone, and a site's is that within a sphere whose radius is about 0.4 of its atom's shortest bond.", "A label such as V1 counts that element's sites, in the structure's order.", "The values with spin–orbit coupling rest on a further run, with no atom moved and the spins started along c. All the others leave it out.", "Without spin–orbit coupling, the gap in r²SCAN+rVV10 of a compound of Pb, Bi or Po can be far wider than the real one, as it is in PbTe and Bi₂Te₃."], "caution": "Some of these results are doubtful; see the notes after them.", "values": {"magnetic_order": "antiferromagnetic", "kind_of_order_is_decided_in_this_method": true, "net_moment_μB_per_formula_unit": 0.0, "site_moments_μB": {"V1": [1.72, -1.72], "V2": [1.71, -1.71], "S3": [0.05, -0.05], "S4": [0.09, -0.09], "S5": [0.05, -0.05], "S6": [0.03, -0.03]}, "with_spin_orbit": {"sizes_of_spin_moments_μB": {"V": 1.71}}, "without_it_on_the_same_k_points": {"sizes_of_spin_moments_μB": {"V": 1.71}}, "list_of_orders": [{"order": "the ground state's order (spins opposed in none of the V2–V2 pairs at 3.13 Å, none of the V1–V2 pairs at 4.47 Å, all of the V1–V1 pairs at 6.07 Å and none at 6.50 Å)", "energy_meV_per_magnetic_atom": -5.9}, {"order": "spins opposed in none of the V2–V2 pairs at 3.13 Å, none of the V1–V2 pairs at 4.47 Å, all of the V1–V1 pairs at 6.07 Å and all at 6.50 Å", "energy_meV_per_magnetic_atom": -4.4}, {"order": "parallel spins", "energy_meV_per_magnetic_atom": 0}, {"order": "spins opposed in all of the V2–V2 pairs at 3.13 Å, none of the V1–V2 pairs at 4.47 Å, all of the V1–V1 pairs at 6.07 Å and all at 6.50 Å", "energy_meV_per_magnetic_atom": 100}]}, "structure": {"cell": {"a": 10.859, "b": 3.637, "c": 11.417, "beta": 114.87}, "sites": [["Bi", "2e", 0.0773, 0.25, 0.3565], ["Ga", "2e", 0.658, 0.25, 0.895], ["V", "2e", 0.2509, 0.25, 0.7668], ["V", "2e", 0.4633, 0.25, 0.3785], ["S", "2e", 0.0495, 0.25, 0.8152], ["S", "2e", 0.25, 0.25, 0.1589], ["S", "2e", 0.4513, 0.25, 0.7155], ["S", "2e", 0.6539, 0.25, 0.5696], ["S", "2e", 0.6451, 0.25, 0.0859], ["S", "2e", 0.8537, 0.25, 0.3943]], "relaxed_in": "r²SCAN+rVV10", "starting_structure": "a calculated one from the Open Quantum Materials Database"}, "ground_state": {"method": "r²SCAN+rVV10", "program": "dft", "energy_above_hull_meV_per_atom": 38}, "notes_on_the_results": {"notes": ["By their coarse meshes of k-points, the list's energies can be several meV off.", "Spins are parallel out to 6.02 Å, and opposed in all of the V1–V1 pairs at 6.06 Å and in all of the V1–V2 pairs at 6.37 Å.", "This is the lowest state found from 24 collinear starts. The list's distances and energies, per V, are from rougher runs with fewer k-points, on the structure relaxed from parallel spins. With the two compared states relaxed and with the full k-points, this state lies 5.9 meV per V below parallel spins. The list leaves out further states, from +1.5 up.", "The ground state's band edges weren't searched for again with spin–orbit coupling, so its gap with that may be too wide."]}}